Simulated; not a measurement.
{"material": "amorphous Zr₂Al₂O₇", "defect": "La in place of Zr", "method": "These results are calculated by density functional theory, in the hybrid HSE06 unless a key names another functional. The film is modelled by 6 periodic cells, with no surface, which were chosen from 8 for a low energy and a wide gap. First the learned potential PET-MAD-S 1.6 quenched them from the melt at about 60 K/ps, with springs to keep hot anions from pairing. r²SCAN then aged each by keeping whichever of over 100 local disturbances lowered it, and r²SCAN+rVV10 relaxed it to zero stress. Plain r²SCAN then relaxed its atoms once more. Each site is a random Zr atom of a cell. The film only relaxes about the defect, and isn't melted or annealed with it, so an impurity that was there during growth may be bonded otherwise. Our plane-wave PAW DFT code relaxed each charge at fixed volume and spin, first in r²SCAN (500 eV) from distorted starts and from the neighbouring charges' structures, and then in HSE06 (450 eV) from the best of those, at Γ. Spin–orbit coupling and zero-point motion are left out. Charged cells have Kumagai and Oba's correction, and vertical levels that of Gake et al., both in our own code, with the film's dielectric constants from perturbation theory in r²SCAN, at Γ in one to three of its cells.", "known_error": "In our tests, mostly on vacancies, H and main-group guests in oxides and nitrides, a site's thermodynamic level in HSE06 moved by 0.05 eV in VASP at the same structures (root mean square), by 0.2 in a cell four times as large, and by 0.2 with 60% more starts, which moved a mean of six sites by 0.1. Most hardly moved, and a few by 1 eV or more. Those starts moved HSE06's vertical levels by 0.4 eV, and formation energies in both HSE06 and r²SCAN by 0.2, apart from two sites in Si₃N₄. Where we compared them, HSE06's gaps of such cells lay from about 1.5 eV under measured ones (SiO₂ and AlN) to about 1 over (Nb₂O₅), so whether a level near an edge is in a real film's gap isn't settled.", "check_against_measurements": "In HSE06, eleven vertical levels in amorphous oxides were 0.9 eV from measured absorption, photoemission and detrapping energies (root mean square), which misses our bar of 0.6, though an absorption also has the attraction that these leave out. The error in a change was 1.2 eV, against 2.1 for predicting none. HSE06's thermodynamic levels in two silicate glasses failed against redox potentials in melts: under 80% of pairs were in order, and changes were worse than predicting none. A melt compensates each charge and these cells don't, and the errors follow the defect's charge, by about 1 eV for each unit.", "definitions": "A level is the Fermi level at which two relaxed charges are equal in energy, whatever barrier lies between them. A vertical level keeps the atoms of its first charge, and has no attraction between electron and hole. Each method's edges are its own highest filled and lowest empty levels of the same cell with nothing added. They can be tail states, and they and the film's own traps can lie on the miscoordinated atoms that a fast quench leaves. U is the level at which a charge gains an electron less that at which it loses one. It is given only at sites where every carrier is on or beside the defect, and the spin on the La changes in both steps with no bond between anions made or broken, so its mean needn't be the difference of the mean levels. A carrier counts as spread if under about half of it lies in a sphere of 15 atoms' volume. So small a cell can't hold a shallow, hydrogen-like state. A state with no unpaired electron is spin-restricted. Each method has its own state of each charge, which is the lowest that it found, except that one with a spread carrier has to be 0.7 eV lower to count, and one with a carrier trapped elsewhere 0.5 eV. Charges that weren't tried can be lower, as the film itself can trap further carriers. A bond is any contact within 0.45 Å of the covalent radii's sum that no third atom bridges at over 80°. Formation energies have the Fermi level at the method's own valence edge, and exchange atoms with double hcp La and ω-Zr. They leave out what the glass itself gained, where undoing the defect shows a gain. If the La held all the change, its formal valence would be the charge plus 4. An atom's spin or share is that in its Voronoi cell.", "charges_tried": ["0", "−1"], "site": "2 of 6", "place_angstrom": [10.36, 4.63, 3.93], "bonds_of_the_Zr_that_was_there_in_r2scan": "O at 2.10, O at 2.12, O at 2.15, O at 2.15, O at 2.16, O at 2.21, O at 2.25 Å", "the_host_cells_atoms_by_number_of_bonds_in_r2scan": {"Al": {"4": 7, "5": 10, "6": 3}, "O": {"2": 1, "3": 44, "4": 24, "5": 1}, "Zr": {"5": 1, "6": 4, "7": 10, "8": 5}}, "structure_before_relaxing_made_from_the_r2scan_host": {"lattice_angstrom": [[10.906, -0.056, -0.169], [-0.057, 10.584, 0.031], [-0.17, 0.031, 10.558]], "positions_angstrom": {"Al1": [3.55, 3.93, 9.39], "Al2": [6.1, 5.06, 1.66], "Al3": [6.37, 8.73, 8.16], "Al4": [2.34, 6.41, 5.36], "Al5": [7.37, 2.56, -0.12], "Al6": [3.26, 8.27, 7.89], "Al7": [9.19, 10.02, 7.3], "Al8": [7.34, 7.09, 10.39], "Al9": [6.21, 3.18, 7.43], "Al10": [3.85, 9.82, 2.45], "Al11": [1.69, 1.82, 9.35], "Al12": [5.55, 7.2, 3.31], "Al13": [10.15, 10.46, 10.35], "Al14": [8.52, 5.2, 7.94], "Al15": [10.39, 1.71, 5.35], "Al16": [9.75, 10.48, 2.83], "Al17": [2.32, 9.44, 0.17], "Al18": [3.51, 9.02, 5.2], "Al19": [0.51, 7.87, 9.12], "Al20": [1.7, 11.08, 6.83], "O21": [8.63, 7.05, 11.61], "O22": [9.28, 9.27, 5.56], "O23": [7.06, 4.76, 7.01], "O24": [3.32, 0.02, 4.25], "O25": [10.43, 8.75, 7.73], "O26": [4.67, 5.93, 2.3], "O27": [8.99, 6.41, 6.73], "O28": [6.18, 1.02, -0.25], "O29": [7.41, 1.8, 1.68], "O30": [6.36, 7.21, 7.3], "O31": [5.49, 0.22, 2.3], "O32": [6.04, 6.27, 0.26], "O33": [1.94, 3.55, 8.69], "O34": [9.99, 4.17, 8.03], "O35": [9.24, 3.93, 2.27], "O36": [2.39, 9.46, 6.8], "O37": [4.09, 9.04, 0.71], "O38": [6.7, 1.2, 4.71], "O39": [6.93, 7.88, 4.49], "O40": [4.21, 8.38, 3.57], "O41": [0.64, 4.02, 0.69], "O42": [9.15, 10.62, 1.08], "O43": [0.5, 9.16, -0.08], "O44": [4.7, 9.33, 8.39], "O45": [0.96, 0.86, 5.25], "O46": [6.14, 3.69, 0.49], "O47": [4.06, 6.75, 8.67], "O48": [0.84, 3.34, 3.15], "O49": [7.54, 2.78, 8.6], "O50": [1.65, 8.02, 4.74], "O51": [10.92, 3.38, 5.59], "O52": [9.26, 1.2, 6.61], "O53": [9.32, 6.59, 4.29], "O54": [0.67, 1.4, 7.9], "O55": [0.88, 6.72, 7.64], "O56": [3.35, 5.02, 0.09], "O57": [2.49, 0.24, 9.57], "O58": [-0.05, 6.53, 10.08], "O59": [3.41, 3.38, 2.35], "O60": [6.54, 8.3, 1.95], "O61": [11.32, 0.77, 2.28], "O62": [11.07, 1.51, 10.19], "O63": [7.11, 5.95, 2.95], "O64": [2.27, 8.2, 9.41], "O65": [4.89, 4.11, 8.3], "O66": [5.38, 5.88, 4.95], "O67": [2.07, 9.42, 2.02], "O68": [2.35, 6.92, 1.37], "O69": [2.64, 5.55, 3.83], "O70": [3.66, 2.33, 10.12], "O71": [8.97, 2.99, 10.47], "O72": [9.2, 0.17, 8.93], "O73": [9.46, 1.5, 3.8], "O74": [3.62, 7.45, 6.23], "O75": [7.02, 8.71, 9.83], "O76": [3.27, 2.56, 4.76], "O77": [5.43, 3.31, 5.74], "O78": [3.28, 1.29, 7.22], "O79": [8.42, 4.11, 4.71], "O80": [0.2, 5.95, 2.46], "O81": [8.19, 5.76, 9.53], "O82": [10.3, 8.76, 2.85], "O83": [5.84, 3.52, 2.98], "O84": [8.05, 9.89, 3.18], "O85": [5.15, 9.82, 5.7], "O86": [5.7, 1.45, 7.48], "O87": [7.44, 9.72, 7.21], "O88": [2.92, 5.02, 6.4], "O89": [0.59, 5.84, 5.43], "O90": [3.26, 0.96, 1.84], "Zr91": [4.24, 4.26, 4.19], "Zr92": [4.08, 6.97, 0.2], "Zr93": [8.42, 7.77, 2.87], "Zr94": [4.92, 5.83, 7.11], "Zr95": [7.63, 2.58, 3.56], "Zr96": [2.12, 1.52, 3.42], "Zr97": [1.18, 7.86, 2.78], "Zr98": [10.49, 2.47, 1.46], "Zr99": [7.51, 5.91, 5.24], "Zr100": [4.69, 1.32, 5.65], "Zr101": [6.97, 10.15, 1.22], "Zr102": [7.13, 9.82, 5.18], "Zr103": [10.48, 7.59, 5.98], "Zr104": [9.57, 2.16, 8.51], "Zr105": [4.47, 0.68, 8.89], "Zr106": [0.96, 4.65, 7.22], "Zr107": [4.93, 2.12, 1.46], "Zr108": [2.13, 4.92, 1.82], "Zr109": [9.77, 5.38, 10.95], "La110": [10.36, 4.63, 3.93]}}, "gap_in_hse06_ev": 5.45, "gap_in_r2scan_ev": 4.21, "levels": [{"charges": "0/−1", "above_valence_edge_in_hse06_ev": 1.45, "below_conduction_edge_in_hse06_ev": 4.0, "above_valence_edge_in_r2scan_ev": 0.71, "notes_on_hse06": ["Here a carrier lies mainly on the film's atoms beyond the defect's first neighbours at charge 0, in a trap that the film has anyway or that the defect made."]}], "states_in_hse06": [{"charge": "0", "unpaired_electrons": 1, "carriers": "some trapped elsewhere in the film", "lowest_of_the_charges_tried_at_fermi_levels": "below 1.45 eV", "formation_energy_in_r2scan_ev": 2.57, "bonds_of_the_added_La": "O at 2.33, O at 2.35, O at 2.39, O at 2.45, O at 2.51, O at 2.56, O at 2.81, O at 3.11 Å", "atoms_with_most_spin": [{"atom": "O63", "spin": 0.82, "from_the_added_atom_angstrom": 3.4, "bonds": "Al at 1.86, Zr at 2.48 Å"}, {"atom": "O79", "spin": 0.11, "from_the_added_atom_angstrom": 2.3, "bonds": "Zr at 1.99, Zr at 2.16, La at 2.35 Å"}], "other_minima": [{"uncorrected_energy_over_this_in_hse06_ev": 0.22, "unpaired_electrons": 1}, {"uncorrected_energy_over_this_in_hse06_ev": 0.43, "unpaired_electrons": 1}, {"uncorrected_energy_over_this_in_hse06_ev": 1.37, "unpaired_electrons": 1, "carriers": "on or beside the defect"}], "unpaired_electrons_tried_in_either_method": [1], "starts": {"HSE06": 5, "r²SCAN": 14}, "largest_force_ev_per_angstrom": 0.023, "relaxed_positions_of_atoms_that_moved_over_0.15_angstrom": {"Al2": [6.05, 4.91, 1.68], "Al3": [6.11, 8.71, 8.14], "Al4": [2.22, 6.28, 5.53], "Al5": [7.38, 2.22, 0.46], "Al6": [3.0, 8.11, 7.77], "Al7": [9.11, 9.66, 7.62], "Al8": [7.25, 6.92, 10.4], "Al10": [3.74, 9.92, 2.62], "Al11": [1.73, 1.81, 9.07], "Al13": [9.78, 10.07, 10.9], "Al14": [8.41, 4.73, 8.07], "Al15": [10.26, 1.63, 5.57], "Al16": [8.89, 11.18, 2.75], "Al19": [0.57, 8.0, 9.24], "Al20": [1.7, 11.01, 6.67], "O21": [8.64, 7.15, 11.46], "O22": [8.81, 8.46, 6.15], "O23": [6.89, 5.02, 7.05], "O25": [10.61, 8.65, 7.73], "O26": [4.7, 5.82, 2.49], "O27": [9.37, 5.87, 6.94], "O28": [6.1, 0.97, -0.12], "O29": [7.68, 1.75, 2.16], "O30": [6.37, 7.42, 7.01], "O31": [5.35, 0.29, 2.33], "O32": [5.96, 6.1, 0.32], "O33": [1.96, 3.59, 8.5], "O34": [9.93, 4.07, 8.88], "O35": [9.33, 4.09, 1.47], "O36": [2.36, 9.41, 6.63], "O37": [4.22, 9.14, 0.72], "O38": [6.71, 1.04, 4.94], "O41": [0.84, 4.24, 0.54], "O42": [8.34, 9.84, 1.21], "O43": [0.45, 9.08, 0.07], "O44": [4.49, 9.38, 8.35], "O45": [0.91, 1.01, 5.16], "O46": [6.2, 3.49, 0.58], "O48": [0.73, 3.01, 2.93], "O49": [7.88, 2.99, 7.92], "O50": [1.25, 7.76, 4.82], "O51": [10.41, 3.1, 6.55], "O52": [9.28, 0.59, 6.6], "O53": [9.38, 6.8, 4.34], "O54": [0.68, 1.1, 7.81], "O55": [1.5, 6.86, 7.38], "O56": [3.46, 5.09, -0.01], "O58": [0.15, 6.35, 9.47], "O60": [6.43, 8.08, 2.08], "O61": [10.4, 0.66, 1.67], "O62": [11.2, 1.84, 9.89], "O63": [7.35, 5.82, 2.65], "O66": [5.56, 5.93, 4.88], "O68": [2.51, 7.03, 1.29], "O69": [2.43, 5.6, 3.78], "O71": [8.74, 2.13, 10.3], "O72": [9.35, -0.11, 9.19], "O73": [9.3, 1.94, 4.08], "O75": [6.53, 8.42, 9.84], "O76": [3.42, 2.55, 4.69], "O77": [5.7, 3.21, 5.57], "O79": [8.04, 4.49, 4.62], "O80": [0.27, 6.08, 2.17], "O82": [10.38, 8.64, 2.52], "O84": [8.39, 9.89, 3.79], "O86": [5.64, 1.58, 7.56], "O87": [7.3, 9.82, 7.58], "O88": [3.37, 4.96, 6.04], "O89": [0.6, 5.43, 5.77], "O90": [3.05, 1.03, 1.9], "Zr91": [4.19, 4.45, 4.18], "Zr92": [4.12, 7.03, 0.05], "Zr93": [8.52, 8.0, 2.81], "Zr95": [7.27, 2.74, 4.09], "Zr96": [2.1, 1.69, 3.53], "Zr98": [10.59, 2.6, 0.96], "Zr99": [7.66, 6.37, 5.61], "Zr101": [6.31, 9.72, 0.99], "Zr102": [7.2, 9.71, 5.48], "Zr103": [10.61, 7.41, 6.04], "Zr104": [9.63, 1.87, 8.41], "Zr106": [0.47, 4.83, 7.78], "Zr107": [4.67, 2.15, 1.46], "Zr108": [2.19, 5.06, 1.71], "Zr109": [9.86, 5.56, 10.76], "La110": [10.24, 4.58, 3.82]}}, {"charge": "−1", "unpaired_electrons": 0, "lowest_of_the_charges_tried_at_fermi_levels": "above 1.45 eV", "formation_energy_in_r2scan_ev": 3.28, "correction_included_in_hse06_ev": 0.12, "bonds_of_the_added_La": "O at 2.31, O at 2.34, O at 2.36, O at 2.45, O at 2.53, O at 2.56, O at 2.90, O at 3.05, O at 3.17 Å", "other_minima": [{"uncorrected_energy_over_this_in_hse06_ev": 0.24, "unpaired_electrons": 0}, {"uncorrected_energy_over_this_in_hse06_ev": 0.31, "unpaired_electrons": 0}], "unpaired_electrons_tried_in_either_method": [0], "starts": {"HSE06": 3, "r²SCAN": 11}, "largest_force_ev_per_angstrom": 0.017, "relaxed_positions_of_atoms_that_moved_over_0.15_angstrom": {"Al1": [3.54, 4.0, 9.25], "Al3": [6.13, 8.69, 8.1], "Al4": [2.21, 6.29, 5.52], "Al5": [7.4, 2.27, 0.45], "Al6": [3.0, 8.12, 7.76], "Al7": [9.16, 9.73, 7.58], "Al8": [7.25, 6.92, 10.36], "Al10": [3.78, 9.91, 2.59], "Al11": [1.75, 1.83, 9.09], "Al13": [9.8, 10.09, 10.85], "Al14": [8.42, 4.78, 8.01], "Al15": [10.29, 1.65, 5.55], "Al16": [8.92, 11.13, 2.71], "Al19": [0.59, 7.99, 9.24], "Al20": [1.72, 11.02, 6.68], "O21": [8.63, 7.12, 11.44], "O22": [9.0, 8.72, 5.99], "O23": [6.88, 5.0, 7.0], "O25": [10.57, 8.61, 7.77], "O26": [4.65, 5.78, 2.45], "O27": [9.34, 5.91, 6.89], "O29": [7.71, 1.73, 2.13], "O30": [6.39, 7.41, 6.96], "O31": [5.37, 0.34, 2.31], "O32": [5.98, 6.13, 0.34], "O33": [1.97, 3.62, 8.49], "O34": [9.94, 4.11, 8.84], "O35": [9.33, 4.1, 1.48], "O36": [2.37, 9.42, 6.62], "O37": [4.21, 9.19, 0.71], "O38": [6.7, 0.99, 4.94], "O41": [0.85, 4.23, 0.57], "O42": [8.37, 9.83, 1.12], "O43": [0.47, 9.07, 0.08], "O44": [4.52, 9.39, 8.35], "O45": [0.93, 0.99, 5.17], "O46": [6.25, 3.56, 0.63], "O47": [4.14, 6.85, 8.57], "O48": [0.71, 2.94, 2.95], "O49": [7.89, 3.02, 7.91], "O50": [1.24, 7.76, 4.8], "O51": [10.48, 3.13, 6.51], "O52": [9.3, 0.71, 6.64], "O53": [9.34, 6.75, 4.33], "O54": [0.72, 1.12, 7.82], "O55": [1.5, 6.89, 7.38], "O56": [3.45, 5.13, -0.04], "O58": [0.19, 6.34, 9.49], "O60": [6.37, 8.2, 2.05], "O61": [10.43, 0.63, 1.63], "O62": [11.23, 1.87, 9.89], "O68": [2.52, 7.08, 1.28], "O69": [2.41, 5.57, 3.78], "O71": [8.75, 2.17, 10.29], "O72": [9.38, -0.06, 9.15], "O73": [9.32, 1.83, 4.05], "O75": [6.53, 8.43, 9.81], "O77": [5.7, 3.17, 5.56], "O79": [8.17, 4.26, 4.75], "O80": [0.29, 6.1, 2.14], "O82": [10.32, 8.62, 2.56], "O84": [8.25, 9.85, 3.67], "O86": [5.66, 1.58, 7.57], "O87": [7.35, 9.78, 7.54], "O88": [3.35, 4.96, 6.04], "O89": [0.6, 5.44, 5.75], "O90": [3.08, 1.04, 1.87], "Zr91": [4.15, 4.42, 4.18], "Zr92": [4.16, 7.06, 0.05], "Zr93": [8.43, 7.92, 2.77], "Zr95": [7.29, 2.65, 4.06], "Zr96": [2.12, 1.65, 3.51], "Zr98": [10.59, 2.6, 0.97], "Zr99": [7.59, 6.14, 5.35], "Zr101": [6.36, 9.78, 0.95], "Zr102": [7.2, 9.65, 5.44], "Zr103": [10.56, 7.43, 6.02], "Zr104": [9.66, 1.92, 8.4], "Zr106": [0.49, 4.85, 7.75], "Zr107": [4.69, 2.19, 1.46], "Zr108": [2.23, 5.11, 1.69], "Zr109": [9.86, 5.55, 10.74], "La110": [10.29, 4.55, 3.81]}}]}